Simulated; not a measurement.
{"formula": "Co2SiO4", "space_group": "Pnma", "property": "relaxed structure and ground state", "method": {"name": "r²SCAN", "program": "dft", "in_general": "The crystal is relaxed with density functional theory in a plane-wave PAW code, using r²SCAN, a meta-GGA functional, with spin. DFT starts from a learned potential's guess (PET-MAD or PET-OMat) where that lies near the starting structure, and from the starting structure too where the guess goes far. A few collinear magnetic orders are tried wherever a moment survives, and the relaxation keeps the starting symmetry unless such an order lowers it. All this is at 0 K, for perfectly ordered crystals, without zero-point energy, spin–orbit coupling, a Hubbard U or long-range dispersion forces."}, "caution": "Some of these results are doubtful; see the notes after them.", "values": {"volume_Å3_per_atom": 10.45, "density_g_per_cm3": 4.77, "formation_energy_eV_per_atom": -1.921, "cohesive_energy_eV_per_atom": 5.56, "band_gap_eV": 1.16, "least_direct_gap_eV": 1.31, "magnetic_order": "ferrimagnetic", "net_spin_moment_μB_per_formula_unit": 1.5, "largest_atomic_spin_moment_μB": 2.58}, "structure": {"cell": {"a": 10.23, "b": 5.98, "c": 4.782}, "sites": [["Co", "4a", 0, 0, 0], ["Co", "4c", 0.2229, 0.25, 0.4926], ["Si", "4c", 0.4044, 0.25, 0.9281], ["O", "4c", 0.052, 0.25, 0.7144], ["O", "4c", 0.4078, 0.25, 0.2676], ["O", "8d", 0.1648, 0.5325, 0.2806]], "relaxed_in": "r²SCAN", "starting_structure": "a measured one from the Crystallography Open Database", "before_relaxation": {"space_group": "Pnma", "cell": {"a": 10.3, "b": 6.003, "c": 4.782}, "sites": [["Co", "4a", 0, 0, 0], ["Co", "4c", 0.2235, 0.25, 0.4914], ["Si", "4c", 0.4051, 0.25, 0.9282], ["O", "4c", 0.0513, 0.25, 0.7156], ["O", "4c", 0.408, 0.25, 0.2671], ["O", "8d", 0.1642, 0.5336, 0.2817]]}}, "measured": ["Measured at 300 K: a = 10.300 Å, b = 6.003 Å and c = 4.782 Å (Sazonov et al., Acta Crystallographica B, 2008; COD 2104226). The relaxed volume is 1.1% smaller. In the measured cell, the relaxed fractional coordinates put every atom within 0.01 Å of its measured place."], "notes_on_the_results": {"notes": ["Relaxed Co₂SiO₄: space group Pnma, 28 atoms in the primitive cell, 10.45 Å³ per atom, 4.77 g/cm³", "Neighbours: Co1 has 6 O (4 at 2.09 and 2 at 2.16 Å) [CoO₆ octahedron, angles 74 to 106°]. Co2 has 6 O at 2.04 to 2.22 Å [CoO₆ octahedron, angles 72 to 110°]. Si has 4 O (1 at 1.62, 2 at 1.64 and 1 at 1.66 Å) [SiO₄ tetrahedron, angles 102 to 116°]. O1 has 1 Si at 1.66 Å and 3 Co (1 at 2.04 and 2 at 2.09 Å). O2 has 1 Si at 1.62 Å and 3 Co (2 at 2.09 and 1 at 2.18 Å). O3 has 1 Si at 1.64 Å and 3 Co (1 at 2.06, 1 at 2.16 and 1 at 2.22 Å). The shortest Co–Si distance is 2.72 Å, Co–Co 2.99 Å and Si–Si 3.64 Å.", "Formation energy: −1.921 eV per atom, from ferromagnetic fcc Co (space group Fm-3m, lower in r²SCAN than its usual form), Si (space group Fd-3m) and O₂ molecules.", "Magnetism: ferrimagnetic, with a net moment of 1.50 μB per formula unit (μ₀M = 0.239 T). Spins are opposed in half of the Co1–Co1 pairs at 2.99 Å and in half of the Co1–Co2 pairs at 3.21 Å. The moments within atomic spheres, whose radii are about 0.4 of each atom's shortest bond and so grow with it, are Co1 2.56 and −2.56; Co2 ±2.57; O1 0.11, 0.04 and −0.03; O2 −0.03 to 0.11; O3 0.04 and −0.04 μB.", "This is the lowest state found from 39 collinear starts. On the structure to which parallel spins first relaxed, rougher runs with fewer k-points give the states these energies in meV per Co, by the share of pairs that are opposed: none of Co1–Co1 at 2.96 Å, half of Co1–Co2 at 3.21 Å and all at 3.63 Å, −41; none of Co1–Co1 at 2.96 Å, half of Co1–Co2 at 3.21 Å and half at 3.63 Å, −41; half of Co1–Co1 at 2.96 Å, 1/4 of Co1–Co2 at 3.21 Å and 3/4 at 3.63 Å, −41; all of Co1–Co1 at 2.96 Å, half of Co1–Co2 at 3.21 Å and half at 3.63 Å, −36; this order (half of Co1–Co1 at 2.96 Å, half of Co1–Co2 at 3.21 Å and half at 3.63 Å), −27; parallel, 0. With each relaxed and with the full k-points, this state lies 9.7 meV per Co below parallel spins. The order that is lowest in the list was relaxed too, and ended clearly higher. The list leaves out further states, from −39 up.", "Parallel spins gain 42 meV per Co by a distortion that changes the crystal's symmetry, to which an opposed order led, and the comparison allows for that.", "This order shifts atoms by up to 0.04 Å, which is averaged out in the structure above. Before that averaging, 1/4 of Co2 has 6 O at 2.05 to 2.25 Å, half has 6 O at 2.04 to 2.25 Å and 1/4 has 6 O at 2.05 to 2.23 Å; 3/4 of Co1 has 6 O at 2.09 to 2.17 Å and 1/4 has 6 O (4 at 2.09, 1 at 2.16 and 1 at 2.18 Å).", "The list is from before parallel spins gained 42 meV per Co, so its differences hold much of that gain, and aren't couplings of the spins.", "Band gap (r²SCAN): 1.16 eV, from the top of the valence bands at Γ in the majority spin to the bottom of the conduction bands at Γ in the other. The least direct gap within one spin is 1.31 eV, at Γ."]}, "run_times": {"this_calculation": ["The learned potential PET-OMat, first guess at the structure, which DFT may not use (28 atoms): 12 s on 4 vCPUs (Intel Xeon).", "r²SCAN single point, 6 runs (28 atoms): from 22 s (48 k-points, light settings) to 11 min (36 k-points, spin-polarised) on 4 vCPUs, summing to 19 min.", "r²SCAN single point, 43 runs (spin-polarised): from 19 s (28 atoms, 48 k-points, light settings) to 5.4 min (28 atoms, 140 k-points) on 16 vCPUs, summing to 78 min.", "r²SCAN relaxation, 12 runs (spin-polarised): from 79 s (28 atoms, 36 k-points, 8 steps) to 17 min (28 atoms, 128 k-points, 7 steps) on 16 vCPUs, summing to 97 min.", "r²SCAN relaxation, with its SCF unconverged, 3 runs (28 atoms, 36 k-points, spin-polarised): 1.7 to 2.5 min each on 16 vCPUs, summing to 6.0 min.", "r²SCAN single point with band energies, with its SCF unconverged, 2 runs (28 atoms, 128 k-points, spin-polarised): 5.7 min (bands at 14 k-points) and 6.5 min (bands at 140 k-points) on 16 vCPUs (AMD EPYC).", "r²SCAN single point with band energies, 2 runs (28 atoms, 128 k-points, spin-polarised): 4.1 min (bands at 140 k-points) and 4.3 min (bands at 14 k-points) on 32 vCPUs (AMD EPYC).", "Together these used 57 vCPU-hours."]}}